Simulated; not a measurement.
{"formula": "Sn2P2Se6", "space_group": "P2_1/c", "property": "relaxed structure and ground state", "method": {"name": "LAK", "program": "VASP 6.6.1", "in_general": "The crystal is relaxed with density functional theory in VASP, a plane-wave PAW code, using LAK, a meta-GGA functional, with spin. DFT starts from a learned potential's guess (PET-MAD or PET-OMat) where that lies near the starting structure, and from the starting structure too where the guess goes far. A few collinear magnetic orders are tried wherever a moment survives, and the relaxation keeps the starting symmetry unless such an order lowers it. All this is at 0 K, for perfectly ordered crystals, without zero-point energy, spin–orbit coupling, a Hubbard U or long-range dispersion forces. VASP gives the energies, forces and stresses, and our own optimiser moves the atoms and the cell, with the stress corrected for the finite cutoff."}, "notes": ["Its formula, as written here, counts as 2 formula units."], "caution": "Some of these results are doubtful; see the notes after them.", "values": {"volume_Å3_per_atom": 29.34, "density_g_per_cm3": 4.38, "formation_energy_eV_per_atom": -0.267, "band_gap_eV": 1.95, "least_direct_gap_eV": 2.04, "magnetic_order": "none"}, "structure": {"cell": {"a": 7.069, "b": 8.004, "c": 12.522, "beta": 124.07}, "sites": [["Sn", "4e", 0.2517, 0.1535, 0.2933], ["P", "4e", 0.1137, 0.6031, 0.0679], ["Se", "4e", 0.1112, 0.1978, 0.9437], ["Se", "4e", 0.295, 0.6988, 0.9818], ["Se", "4e", 0.3518, 0.0015, 0.7616]], "relaxed_in": "LAK", "starting_structure": "a measured one from the Crystallography Open Database", "before_relaxation": {"space_group": "P2_1/c", "cell": {"a": 6.81, "b": 7.679, "c": 11.706, "beta": 124.47}, "sites": [["Sn", "4e", 0.2158, 0.1251, 0.254], ["P", "4e", 0.1249, 0.6062, 0.0649], ["Se", "4e", 0.1083, 0.1916, 0.944], ["Se", "4e", 0.2862, 0.6979, 0.9585], ["Se", "4e", 0.3787, 0.0075, 0.7693]]}}, "measured": ["Measured at an unlisted temperature: a = 6.810 Å, b = 7.679 Å, c = 11.706 Å and β = 124.47° (Soviet Physics, Crystallography 33, 761, 1988; COD 1540830). The relaxed volume is 16.3% larger. In the measured cell, the relaxed fractional coordinates put the farthest atom 0.44 Å from its measured place. One P atom's nearest P in the measured crystal lies at 2.22 Å, and in the relaxed one those two lie 2.27 Å apart. Either the calculation or the measurement may be at fault, since published coordinates are often much less sure than the cell."], "notes_on_the_results": {"notes": ["Relaxed Sn₂P₂Se₆ (its formula unit is taken as SnPSe₃): space group P2_1/c, 20 atoms in the primitive cell, 29.34 Å³ per atom, 4.38 g/cm³", "Neighbours: Sn has 4 Se (3 at 2.84 to 2.93 and 1 at 3.47 Å) [SnSe₄, all to one side, with angles of 70 to 155°; 2 more Se at 3.58 to 3.64 Å]. P has 3 Se (2 at 2.20 and 1 at 2.22 Å) and 1 P at 2.27 Å. Se1 has 1 P at 2.20 Å and 1 Sn at 2.84 Å (P–Se–Sn 99°). Se2 has 1 P at 2.22 Å and 1 Sn at 2.87 Å (P–Se–Sn 96°). Se3 has 1 P at 2.20 Å and 2 Sn at 2.93 and 3.47 Å. The shortest Sn–P distance is 3.82 Å.", "DFT ends in this structure from the starting structure.", "Formation energy: −0.267 eV per atom, from grey Sn (space group Fd-3m), black P (space group Cmce; measured enthalpies usually start from red P or else from white P, which lies higher) and trigonal Se (space group P3_121).", "Magnetism: no moments survive from a start with parallel spins.", "Band gap (LAK): 1.95 eV, indirect, from a point near k = (0, 0.27, 0) to the zone-boundary point k = (0.5, 0, 0). The least direct gap is 2.04 eV, at the zone-boundary point k = (0.5, 0, 0). Here k is in the reciprocal axes of the conventional cell.", "With the PAW file Sn_sv_GW, LAK's forces can be rough on this run's grid, so the atoms' positions and the cell may be slightly off, and with them the gap and its edges' k-points."], "on_the_method": {"caveats": ["With the PAW file Sn_sv_GW, LAK's forces can be rough on this run's grid, so the atoms' positions and the cell may be slightly off, and with them the gap and its edges' k-points."]}}, "run_times": {"this_calculation": ["VASP, LAK single point, 2 runs (20 atoms, 12 k-points, spin-polarised, light settings): 7.2 to 8.5 min each on 4 vCPUs.", "VASP, LAK single point (20 atoms, 36 k-points): 6.0 min on 16 vCPUs (AMD EPYC).", "The learned potential PET-OMat, finite-difference Hessian to precondition DFT's relaxation, 5 runs (20 atoms): 11 to 14 s each on 4 vCPUs, summing to 61 s.", "VASP, LAK relaxation, 5 runs (20 atoms): from 17 min (8 k-points, 9 steps) to 48 min (36 k-points, 11 steps) on 16 vCPUs (AMD EPYC), summing to 2.7 h.", "VASP, LAK single point with band energies (20 atoms, 24 k-points, bands at 80 k-points): 23 min on 16 vCPUs (AMD EPYC).", "Together these used 52 vCPU-hours."]}}